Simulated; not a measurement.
{"formula": "BaCuP2O7", "space_group": "P-1", "property": "refractive index and optical absorption", "method": {"name": "r²SCAN by independent particles, moved to HSE06's gap, without excitons, local fields, phonons or spin–orbit coupling", "program": "dft", "known_error": "We have no test on magnets, and in our tests on 54 other crystals with direct gaps over 1.2 eV, it missed the refractive index measured below the gap by 3% on average."}, "notes": ["The onsets share the error of HSE06's gap. In our tests on nine magnetic oxides of copper, HSE06's gap was always wider than the measured one, by 1.4 eV on average.", "The remaining notes are on the crystal's structure and ground state.", "r²SCAN can choose the wrong magnetic order, or give one to a crystal that really has none."], "caution": "Some of these results are doubtful; see the notes after them.", "structure": {"cell": {"a": 5.225, "b": 7.425, "c": 7.598, "alpha": 103.08, "beta": 91.38, "gamma": 95.75}, "sites": [["Ba", "2i", 0.1946, 0.2764, 0.4268], ["Cu", "2i", 0.1803, 0.1441, 0.9018], ["P", "2i", 0.2885, 0.6885, 0.9019], ["P", "2i", 0.3106, 0.7662, 0.283], ["O", "2i", 0.0871, 0.888, 0.2949], ["O", "2i", 0.0908, 0.8325, 0.9163], ["O", "2i", 0.2184, 0.5234, 0.7499], ["O", "2i", 0.2739, 0.6205, 0.0897], ["O", "2i", 0.2983, 0.6564, 0.4275], ["O", "2i", 0.4282, 0.1189, 0.7111], ["O", "2i", 0.4368, 0.2189, 0.1012]], "relaxed_in": "r²SCAN", "starting_structure": "a measured one from the Crystallography Open Database"}, "values": {"refractive_index_at_long_wavelengths": 1.68, "electronic_permittivity": 2.81, "refractive_index_at_589_nm": 1.69, "refractive_index_at_589_nm_by_polarisation": {"along b": 1.64, "nearly perpendicular to the ab plane": 1.69, "perpendicular to the bc plane": 1.75}, "birefringence_at_long_wavelengths": 0.097, "birefringence_at_589_nm": 0.113, "abbe_number": 51, "onset_of_direct_absorption_at_1_per_μm_eV": 4.36, "onset_above_band_gap_eV": 0.04, "onset_of_direct_absorption_at_10_per_μm_eV": 4.6, "direct_absorption_at_589_nm_per_μm": 0, "efficiency_of_an_ideal_solar_cell_0.5_μm_thick_by_direct_absorption_percent": 0.0}, "ground_state": {"method": "r²SCAN", "program": "dft", "energy_above_hull_meV_per_atom": 0, "magnetic_order": "antiferromagnetic"}, "notes_on_the_results": {"notes": ["Every transition is moved up by 2.51 eV, which makes the least direct gap 4.36 eV, as in HSE06. The band gap in HSE06 is 4.32 eV, and without phonons nothing is absorbed between the two.", "The transition across r²SCAN's least direct gap is forbidden or nearly so: its Kane energy 2|p|²/m is under 0.01 eV. No transition at that point up to 3.0 eV higher has a mean Kane energy of 1 eV.", "The polarisations' onsets lie close together: their spread, from where one reaches 1 per μm to where all do, is 0.02 eV.", "Up to 11 eV, the mean ε₂, smoothed, has peaks of 0.84 at 4.7 eV, 1.2 at 5.9 eV and 0.77 at 8.7 eV.", "The shift exceeds the gap that it corrects, so the strength of the absorption near the edge is uncertain. Where that absorption is strong, the index is uncertain too, even at long wavelengths. In a magnet one shift for all transitions is crude, and those within an ion's own shell, which colour many such crystals, are missing. Local fields, which are strong in a molecule or a molecular ion, would lower the index most along its bonds, and can halve the birefringence.", "The remaining notes are on the crystal's structure and ground state.", "Without a U, the gap in r²SCAN of a compound with moments on an open d shell can be several times too narrow."]}, "run_times": {"this_property": ["HSE06 single point with band energies (44 atoms, 12 k-points, bands at 4 k-points, spin-polarised): 6.5 min on 32 vCPUs (AMD EPYC).", "r²SCAN single point with independent-particle optics, 2 runs (44 atoms, 72 k-points, spin-polarised): 62 s (1 k-point for the optics, 81 empty bands) and 85 min (145 empty bands) on 16 vCPUs (AMD EPYC).", "Together these used 26 vCPU-hours."]}}